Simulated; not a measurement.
{"material": "amorphous Sr₀.₇Ge₀.₃O₁.₃ on Si", "family": "amorphous insulators on silicon, germanium and other cubic channels", "design": {"channel": "Si", "host": "Sr", "guest": "Ge", "share": 0.3, "nitrogen": 0}, "what": "one periodic stack of amorphous Sr₀.₇Ge₀.₃O₁.₃ and Si(001), with two interfaces", "formula": "Sr35Ge15O81Si88", "method": "A stack is periodic, with two abrupt interfaces on Si(001), and has no native oxide, interlayer, hydrogen or fixed charge. The insulator has just enough extra anions to take the electrons of the faces' cut bonds. The insulator was melted and quenched between the faces by the learned potential PET-MAD, with every mass set to 25 u, under restraints that keep the channel whole, its back bonds free of anions, the anions apart and the film unpolarised. Then r²SCAN relaxed it for up to about eight steps at one k-point, with the channel's inner planes held, and lined up the two sides by the potentials at their atoms. The insulator's edges are medians over 6 cells of the glass alone, which PET-MAD quenched and r²SCAN relaxed. They are from PBE0 with 1/ε∞ of exact exchange, in one snapshot of PET-MAD's zero-point and 300 K vibrations. The channel's edges are HSE06's at r²SCAN's lattice, with the valence edge raised as spin–orbit coupling raises r²SCAN's. The code is our DFT code, but for the channel's lattice and spin–orbit shift and the glass's ε∞, which are VASP's.", "check_against_measurements": {"summary": "This method failed its check, against internal photoemission from one group on 12 channels and photoemission from seven groups on silicon. Between channels, a change in the insulator's conduction edge over the channel's valence edge was 0.68 eV off (root mean square), where 0.5 was allowed and predicting no change gives 0.70. A change of insulator was 0.69 eV off for electrons, against 0.64, and 0.87 for holes, against 0.92. Without silica, both were about twice as far off as predicting no change. Against internal photoemission, the conduction edges of insulators other than silica lay 0.5 eV too low on silicon, on average, and 0.5 eV too high on germanium. Barriers for holes were 0.7 eV too high on average, and Al₂O₃'s and HfO₂'s on silicon 0.9 to 2.3 eV too high. Nine of the alloy channels weren't compared, SiGe among them. The channel's gap, which the barrier for electrons subtracts, is unchecked, as are the density, the permittivity and the bonds.", "properties": {}}, "caveats": ["The potential feels no long-range field, and it sets where the ions near the interface end up, and so the interface's dipole. Melting eight pairs again in r²SCAN moved their mean barriers by up to 0.7 eV, and the standard errors leave that out.", "A stack has a gap if r²SCAN gives it over 0.3 eV at its one k-point. The others are averaged in, and the mean is unsound if they are the majority.", "By our own rule, a cell is partly crystallised if its cations' strongest Bragg peak is over half a perfect crystal's. Glassy ones have 0.15 to 0.4 of it, and some lie between.", "The hybrid's gaps of these glasses can miss those of real films by about 2 eV either way. Silica's is 9.9 eV against a measured 8.9 (Afanas'ev and Stesmans, 2000)."], "this_stack": {"electron_barrier_ev": 0.196, "hole_barrier_ev": 3.845, "r2scan_gap_at_one_k_point_ev": 0.257}, "mean_of_all_stacks": {"electron_barrier_ev": 0.93, "hole_barrier_ev": 3.112, "percent_with_a_gap": 80.0}, "partly_crystallised": false, "strongest_bragg_peak_of_the_cations": 0.202, "mean_atom_of_the_channel_faces": {"bonds_to_insulator_anions": 2.125, "bonds_to_insulator_cations": 0.0, "bonds_along_the_face": 0.0, "share_with_under_four_bonds": 0.0}, "largest_force_left_ev_angstrom": 0.126, "quench_ps": 13.8, "structure_from_learned_potential": {"lattice_angstrom": [[10.88, 0.0, 0.0], [0.0, 10.88, 0.0], [0.0, 0.0, 34.459]], "sites_fractional": [["Si", 0.0152, 0.0254, 0.3926], ["Si", 0.2413, 0.2267, 0.3909], ["Si", 0.9934, 0.4207, 0.4192], ["Si", 0.2718, 0.7652, 0.3929], ["Si", 0.4758, 0.9799, 0.3974], ["Si", 0.766, 0.2715, 0.396], ["Si", 0.5212, 0.5201, 0.3945], ["Si", 0.7375, 0.7233, 0.3939], ["Si", 0.1184, 0.3797, 0.3601], ["Si", 0.3804, 0.1183, 0.3533], ["Si", 0.1218, 0.8727, 0.3558], ["Si", 0.38, 0.626, 0.3542], ["Si", 0.6243, 0.3746, 0.3555], ["Si", 0.8743, 0.1336, 0.3547], ["Si", 0.626, 0.8741, 0.3578], ["Si", 0.8758, 0.6215, 0.3536], ["Si", 0.0028, 0.2553, 0.3161], ["Si", 0.2482, 0.9971, 0.3153], ["Si", 0.9987, 0.7483, 0.3159], ["Si", 0.2468, 0.4996, 0.3177], ["Si", 0.5014, 0.25, 0.3157], ["Si", 0.7495, 0.0008, 0.3172], ["Si", 0.5033, 0.7529, 0.3155], ["Si", 0.7503, 0.4988, 0.3155], ["Si", 0.125, 0.125, 0.2763], ["Si", 0.375, 0.375, 0.2763], ["Si", 0.125, 0.625, 0.2763], ["Si", 0.375, 0.875, 0.2763], ["Si", 0.625, 0.125, 0.2763], ["Si", 0.875, 0.375, 0.2763], ["Si", 0.625, 0.625, 0.2763], ["Si", 0.875, 0.875, 0.2763], ["Si", 0.0, 0.0, 0.2368], ["Si", 0.25, 0.25, 0.2368], ["Si", 0.0, 0.5, 0.2368], ["Si", 0.25, 0.75, 0.2368], ["Si", 0.5, 0.0, 0.2368], ["Si", 0.75, 0.25, 0.2368], ["Si", 0.5, 0.5, 0.2368], ["Si", 0.75, 0.75, 0.2368], ["Si", 0.125, 0.375, 0.1973], ["Si", 0.375, 0.125, 0.1973], ["Si", 0.125, 0.875, 0.1973], ["Si", 0.375, 0.625, 0.1973], ["Si", 0.625, 0.375, 0.1973], ["Si", 0.875, 0.125, 0.1973], ["Si", 0.625, 0.875, 0.1973], ["Si", 0.875, 0.625, 0.1973], ["Si", 0.0, 0.25, 0.1579], ["Si", 0.25, 0.0, 0.1579], ["Si", 0.0, 0.75, 0.1579], ["Si", 0.25, 0.5, 0.1579], ["Si", 0.5, 0.25, 0.1579], ["Si", 0.75, 0.0, 0.1579], ["Si", 0.5, 0.75, 0.1579], ["Si", 0.75, 0.5, 0.1579], ["Si", 0.125, 0.125, 0.1184], ["Si", 0.375, 0.375, 0.1184], ["Si", 0.125, 0.625, 0.1184], ["Si", 0.375, 0.875, 0.1184], ["Si", 0.625, 0.125, 0.1184], ["Si", 0.875, 0.375, 0.1184], ["Si", 0.625, 0.625, 0.1184], ["Si", 0.875, 0.875, 0.1184], ["Si", 0.0011, 0.001, 0.0769], ["Si", 0.2494, 0.2515, 0.0779], ["Si", 0.9971, 0.5009, 0.0776], ["Si", 0.2525, 0.7487, 0.079], ["Si", 0.5017, 0.9992, 0.0798], ["Si", 0.7535, 0.2478, 0.0787], ["Si", 0.4986, 0.5027, 0.0772], ["Si", 0.7479, 0.7557, 0.0789], ["Si", 0.1293, 0.3816, 0.0375], ["Si", 0.3787, 0.1233, 0.0409], ["Si", 0.137, 0.8793, 0.0392], ["Si", 0.3743, 0.6291, 0.0363], ["Si", 0.6275, 0.3729, 0.0402], ["Si", 0.878, 0.1288, 0.0357], ["Si", 0.6241, 0.8794, 0.0381], ["Si", 0.8802, 0.6444, 0.0388], ["Si", 0.987, 0.282, 0.9968], ["Si", 0.2806, 0.9837, 0.9994], ["Si", 0.027, 0.7426, 0.0004], ["Si", 0.2253, 0.5292, 0.9953], ["Si", 0.5178, 0.232, 0.0027], ["Si", 0.7244, 0.0243, 0.9973], ["Si", 0.4832, 0.774, 0.9974], ["Si", 0.7503, 0.4578, 0.9916], ["O", 0.5317, 0.2138, 0.7162], ["O", 0.3769, 0.9924, 0.8352], ["O", 0.7896, 0.1378, 0.7888], ["Sr", 0.4067, 0.3538, 0.6288], ["Sr", 0.6744, 0.0896, 0.5822], ["Ge", 0.1905, 0.6628, 0.759], ["Sr", 0.8851, 0.7061, 0.7394], ["O", 0.3001, 0.3607, 0.5269], ["O", 0.2905, 0.7037, 0.7207], ["Sr", 0.6846, 0.6199, 0.4828], ["Sr", 0.4895, 0.5017, 0.9409], ["Ge", 0.8927, 0.6516, 0.8507], ["O", 0.8535, 0.7429, 0.523], ["Ge", 0.6431, 0.555, 0.7026], ["O", 0.1636, 0.9188, 0.4911], ["O", 0.4623, 0.2879, 0.9635], ["O", 0.2116, 0.9828, 0.7675], ["Sr", 0.897, 0.3049, 0.5033], ["Ge", 0.4626, 0.1062, 0.6838], ["O", 0.1174, 0.755, 0.5634], ["O", 0.6942, 0.8378, 0.5902], ["O", 0.9748, 0.892, 0.7134], ["O", 0.0679, 0.578, 0.7379], ["O", 0.2431, 0.2527, 0.7567], ["O", 0.7931, 0.198, 0.873], ["Sr", 0.5059, 0.7763, 0.7411], ["O", 0.4142, 0.2151, 0.8826], ["O", 0.5259, 0.1393, 0.6387], ["O", 0.8202, 0.3863, 0.8146], ["O", 0.7868, 0.6011, 0.0014], ["O", 0.7207, 0.2102, 0.4361], ["O", 0.7549, 0.4387, 0.7032], ["Sr", 0.017, 0.7714, 0.4555], ["O", 0.469, 0.4658, 0.4345], ["Ge", 0.4092, 0.3401, 0.8507], ["Ge", 0.1575, 0.3262, 0.5533], ["O", 0.383, 0.8814, 0.9845], ["O", 0.487, 0.3173, 0.8053], ["Sr", 0.3908, 0.4315, 0.7479], ["Sr", 0.993, 0.0808, 0.7534], ["O", 0.6096, 0.9191, 0.8718], ["O", 0.5838, 0.551, 0.7519], ["Sr", 0.7125, 0.2719, 0.6581], ["Sr", 0.2597, 0.2568, 0.9391], ["O", 0.6293, 0.6221, 0.408], ["Ge", 0.2111, 0.2509, 0.7071], ["O", 0.8835, 0.3887, 0.9883], ["O", 0.9621, 0.9936, 0.4353], ["O", 0.1781, 0.8172, 0.8441], ["Sr", 0.2709, 0.6074, 0.8591], ["Sr", 0.1641, 0.5743, 0.672], ["Ge", 0.1516, 0.8556, 0.7917], ["O", 0.0114, 0.6915, 0.634], ["O", 0.5706, 0.9136, 0.791], ["O", 0.0113, 0.5504, 0.44], ["O", 0.5438, 0.712, 0.9597], ["Sr", 0.6216, 0.5701, 0.8284], ["O", 0.5226, 0.5286, 0.6692], ["O", 0.6269, 0.34, 0.5961], ["O", 0.7976, 0.9885, 0.5295], ["Sr", 0.1529, 0.1245, 0.4703], ["Sr", 0.3544, 0.8211, 0.4848], ["O", 0.6062, 0.8136, 0.5091], ["O", 0.4053, 0.5345, 0.5863], ["Sr", 0.7559, 0.7543, 0.9373], ["O", 0.12, 0.6325, 0.9859], ["O", 0.0811, 0.9401, 0.6213], ["O", 0.2273, 0.7046, 0.4331], ["Sr", 0.4911, 0.7009, 0.6229], ["O", 0.0529, 0.4351, 0.5376], ["Ge", 0.7335, 0.8406, 0.54], ["O", 0.7002, 0.4502, 0.948], ["Sr", 0.051, 0.1596, 0.6279], ["Sr", 0.948, 0.6, 0.567], ["Ge", 0.0415, 0.8897, 0.8606], ["O", 0.9613, 0.8001, 0.9631], ["O", 0.2677, 0.7582, 0.6377], ["O", 0.0277, 0.2478, 0.9526], ["O", 0.8492, 0.3936, 0.408], ["O", 0.2629, 0.5584, 0.7899], ["O", 0.6763, 0.2352, 0.5231], ["Sr", 0.9975, 0.0169, 0.9519], ["Sr", 0.0785, 0.4161, 0.7992], ["O", 0.1369, 0.116, 0.3993], ["Sr", 0.425, 0.0913, 0.774], ["O", 0.9138, 0.803, 0.8751], ["O", 0.1928, 0.3208, 0.6025], ["O", 0.0035, 0.9204, 0.8092], ["O", 0.783, 0.5896, 0.882], ["Ge", 0.6551, 0.3747, 0.5478], ["O", 0.7775, 0.4721, 0.5351], ["O", 0.4577, 0.7274, 0.8344], ["O", 0.3721, 0.872, 0.4079], ["O", 0.4516, 0.9596, 0.7039], ["O", 0.2969, 0.1367, 0.6791], ["O", 0.0122, 0.2113, 0.8183], ["O", 0.5155, 0.0326, 0.4393], ["O", 0.219, 0.0514, 0.9631], ["O", 0.6203, 0.1307, 0.9858], ["Sr", 0.7353, 0.9888, 0.4578], ["O", 0.2989, 0.2582, 0.4334], ["O", 0.2691, 0.3885, 0.6877], ["O", 0.0605, 0.2078, 0.6969], ["O", 0.0391, 0.3149, 0.4492], ["O", 0.8343, 0.1106, 0.6297], ["O", 0.5358, 0.448, 0.5197], ["O", 0.7641, 0.9801, 0.9541], ["Ge", 0.8533, 0.2313, 0.8268], ["Sr", 0.8651, 0.8851, 0.6511], ["Sr", 0.6026, 0.1121, 0.9094], ["Sr", 0.8714, 0.3901, 0.9078], ["Ge", 0.1291, 0.7855, 0.6124], ["Sr", 0.2102, 0.9127, 0.6931], ["O", 0.7884, 0.7745, 0.4349], ["Ge", 0.4933, 0.8839, 0.8373], ["Sr", 0.0296, 0.9483, 0.5433], ["O", 0.8168, 0.6987, 0.8078], ["O", 0.27, 0.4791, 0.9536], ["Sr", 0.5149, 0.2601, 0.4618], ["O", 0.0873, 0.184, 0.5389], ["O", 0.3429, 0.6106, 0.5059], ["O", 0.4641, 0.479, 0.8708], ["O", 0.6942, 0.7097, 0.6968], ["Ge", 0.3894, 0.5, 0.5377], ["Sr", 0.2401, 0.4858, 0.456], ["O", 0.0302, 0.5717, 0.8497], ["Sr", 0.6785, 0.3217, 0.763], ["Sr", 0.7675, 0.9344, 0.8227], ["O", 0.2473, 0.3604, 0.8462], ["O", 0.0657, 0.0206, 0.8858], ["Sr", 0.2091, 0.1317, 0.844]]}, "structure_after_r2scan": {"lattice_angstrom": [[10.88, 0.0, 0.0], [0.0, 10.88, 0.0], [0.0, 0.0, 34.459]], "sites_fractional": [["Si", 0.0166, 0.0204, 0.3942], ["Si", 0.2401, 0.217, 0.3928], ["Si", 0.9957, 0.4081, 0.4212], ["Si", 0.2729, 0.7641, 0.3912], ["Si", 0.4765, 0.975, 0.3959], ["Si", 0.7686, 0.269, 0.3966], ["Si", 0.5244, 0.5174, 0.3927], ["Si", 0.7422, 0.7204, 0.3914], ["Si", 0.1187, 0.3707, 0.3624], ["Si", 0.38, 0.116, 0.3533], ["Si", 0.119, 0.8697, 0.3553], ["Si", 0.3796, 0.6227, 0.3534], ["Si", 0.628, 0.3712, 0.355], ["Si", 0.8782, 0.1314, 0.3558], ["Si", 0.6282, 0.8727, 0.3573], ["Si", 0.8917, 0.6107, 0.3563], ["Si", 0.0031, 0.254, 0.3163], ["Si", 0.2464, 0.996, 0.3154], ["Si", 0.9941, 0.7459, 0.3155], ["Si", 0.2437, 0.4958, 0.3182], ["Si", 0.501, 0.2488, 0.3156], ["Si", 0.7503, 0.0016, 0.3171], ["Si", 0.5033, 0.7521, 0.3151], ["Si", 0.7545, 0.5028, 0.3162], ["Si", 0.125, 0.125, 0.2763], ["Si", 0.375, 0.375, 0.2763], ["Si", 0.125, 0.625, 0.2763], ["Si", 0.375, 0.875, 0.2763], ["Si", 0.625, 0.125, 0.2763], ["Si", 0.875, 0.375, 0.2763], ["Si", 0.625, 0.625, 0.2763], ["Si", 0.875, 0.875, 0.2763], ["Si", 0.0, 0.0, 0.2368], ["Si", 0.25, 0.25, 0.2368], ["Si", 0.0, 0.5, 0.2368], ["Si", 0.25, 0.75, 0.2368], ["Si", 0.5, 0.0, 0.2368], ["Si", 0.75, 0.25, 0.2368], ["Si", 0.5, 0.5, 0.2368], ["Si", 0.75, 0.75, 0.2368], ["Si", 0.125, 0.375, 0.1973], ["Si", 0.375, 0.125, 0.1973], ["Si", 0.125, 0.875, 0.1973], ["Si", 0.375, 0.625, 0.1973], ["Si", 0.625, 0.375, 0.1973], ["Si", 0.875, 0.125, 0.1973], ["Si", 0.625, 0.875, 0.1973], ["Si", 0.875, 0.625, 0.1973], ["Si", 0.0, 0.25, 0.1579], ["Si", 0.25, 0.0, 0.1579], ["Si", 0.0, 0.75, 0.1579], ["Si", 0.25, 0.5, 0.1579], ["Si", 0.5, 0.25, 0.1579], ["Si", 0.75, 0.0, 0.1579], ["Si", 0.5, 0.75, 0.1579], ["Si", 0.75, 0.5, 0.1579], ["Si", 0.125, 0.125, 0.1184], ["Si", 0.375, 0.375, 0.1184], ["Si", 0.125, 0.625, 0.1184], ["Si", 0.375, 0.875, 0.1184], ["Si", 0.625, 0.125, 0.1184], ["Si", 0.875, 0.375, 0.1184], ["Si", 0.625, 0.625, 0.1184], ["Si", 0.875, 0.875, 0.1184], ["Si", 0.0019, 0.9999, 0.0771], ["Si", 0.2499, 0.25, 0.0777], ["Si", 0.9976, 0.4985, 0.078], ["Si", 0.2521, 0.7484, 0.079], ["Si", 0.5003, 0.9999, 0.0795], ["Si", 0.7542, 0.2462, 0.079], ["Si", 0.499, 0.5014, 0.0777], ["Si", 0.7482, 0.7546, 0.0798], ["Si", 0.1272, 0.3772, 0.0373], ["Si", 0.3774, 0.1234, 0.0394], ["Si", 0.1365, 0.8792, 0.0389], ["Si", 0.3739, 0.6261, 0.0372], ["Si", 0.6274, 0.371, 0.0411], ["Si", 0.8756, 0.1235, 0.036], ["Si", 0.6223, 0.8751, 0.0391], ["Si", 0.8827, 0.6428, 0.0414], ["Si", 0.9829, 0.2746, 0.9975], ["Si", 0.28, 0.9798, 0.9984], ["Si", 0.0268, 0.7373, 0.0018], ["Si", 0.2262, 0.526, 0.9969], ["Si", 0.5216, 0.2308, 0.0023], ["Si", 0.7216, 0.0165, 0.998], ["Si", 0.482, 0.7701, 0.9985], ["Si", 0.7506, 0.4574, 0.9934], ["O", 0.5065, 0.1593, 0.7166], ["O", 0.3403, 0.9672, 0.8353], ["O", 0.7686, 0.1026, 0.7911], ["Sr", 0.3721, 0.3293, 0.6253], ["Sr", 0.6408, 0.0708, 0.5796], ["Ge", 0.1596, 0.6246, 0.7551], ["Sr", 0.8569, 0.6643, 0.7339], ["O", 0.2514, 0.3439, 0.5376], ["O", 0.2632, 0.6663, 0.7185], ["Sr", 0.6565, 0.6104, 0.4779], ["Sr", 0.4883, 0.5008, 0.9381], ["Ge", 0.863, 0.6143, 0.8469], ["O", 0.8097, 0.7197, 0.5241], ["Ge", 0.6095, 0.5219, 0.7021], ["O", 0.1525, 0.9094, 0.4938], ["O", 0.4699, 0.2876, 0.9624], ["O", 0.1855, 0.9361, 0.7636], ["Sr", 0.8563, 0.2966, 0.4953], ["Ge", 0.4333, 0.0651, 0.681], ["O", 0.0647, 0.7242, 0.564], ["O", 0.6551, 0.8202, 0.5903], ["O", 0.941, 0.8603, 0.7148], ["O", 0.0407, 0.5372, 0.7343], ["O", 0.2066, 0.2227, 0.7564], ["O", 0.772, 0.1864, 0.8747], ["Sr", 0.4729, 0.7478, 0.7378], ["O", 0.3941, 0.1914, 0.8845], ["O", 0.4831, 0.1203, 0.6364], ["O", 0.8068, 0.3504, 0.8095], ["O", 0.7919, 0.5982, 0.0039], ["O", 0.7244, 0.2044, 0.437], ["O", 0.7219, 0.4067, 0.7035], ["Sr", 0.0137, 0.756, 0.4483], ["O", 0.4813, 0.4704, 0.4354], ["Ge", 0.3859, 0.3117, 0.8508], ["Ge", 0.1068, 0.3087, 0.5608], ["O", 0.3839, 0.8781, 0.9844], ["O", 0.4568, 0.2855, 0.8045], ["Sr", 0.3594, 0.4021, 0.7469], ["Sr", 0.9712, 0.0508, 0.7541], ["O", 0.5821, 0.9052, 0.8678], ["O", 0.5513, 0.5211, 0.7514], ["Sr", 0.6704, 0.2459, 0.6569], ["Sr", 0.2598, 0.2547, 0.9453], ["O", 0.6303, 0.6216, 0.4043], ["Ge", 0.1816, 0.2155, 0.7062], ["O", 0.8786, 0.3798, 0.9871], ["O", 0.9578, 0.9856, 0.4362], ["O", 0.147, 0.7804, 0.8411], ["Sr", 0.2439, 0.5764, 0.8587], ["Sr", 0.126, 0.5199, 0.6642], ["Ge", 0.1176, 0.8157, 0.7889], ["O", 0.9646, 0.6594, 0.6363], ["O", 0.5293, 0.885, 0.7885], ["O", 0.022, 0.5333, 0.4444], ["O", 0.5431, 0.7075, 0.9609], ["Sr", 0.5888, 0.5461, 0.8256], ["O", 0.4883, 0.4924, 0.6698], ["O", 0.5966, 0.3185, 0.5945], ["O", 0.7641, 0.9661, 0.5297], ["Sr", 0.1482, 0.1221, 0.4754], ["Sr", 0.3398, 0.805, 0.485], ["O", 0.5655, 0.7945, 0.5099], ["O", 0.3707, 0.5206, 0.5887], ["Sr", 0.7545, 0.7339, 0.9391], ["O", 0.1216, 0.6294, 0.9872], ["O", 0.0381, 0.9076, 0.6232], ["O", 0.2281, 0.7008, 0.4314], ["Sr", 0.4517, 0.6839, 0.6264], ["O", 0.9873, 0.3976, 0.5443], ["Ge", 0.6944, 0.8208, 0.5399], ["O", 0.6997, 0.4633, 0.9498], ["Sr", 0.0077, 0.1294, 0.6262], ["Sr", 0.8913, 0.5747, 0.5675], ["Ge", 0.011, 0.8535, 0.8583], ["O", 0.9573, 0.7871, 0.9638], ["O", 0.2198, 0.7204, 0.6367], ["O", 0.0254, 0.2352, 0.9536], ["O", 0.8463, 0.391, 0.413], ["O", 0.2321, 0.5293, 0.7889], ["O", 0.6425, 0.2147, 0.5213], ["Sr", 0.9929, 0.003, 0.9541], ["Sr", 0.0546, 0.3769, 0.7988], ["O", 0.1413, 0.1042, 0.4038], ["Sr", 0.3795, 0.066, 0.7737], ["O", 0.8851, 0.7639, 0.8721], ["O", 0.1339, 0.3233, 0.6112], ["O", 0.974, 0.886, 0.807], ["O", 0.7495, 0.5571, 0.8774], ["Ge", 0.6143, 0.354, 0.5454], ["O", 0.728, 0.457, 0.53], ["O", 0.4285, 0.704, 0.8374], ["O", 0.3723, 0.869, 0.4079], ["O", 0.4296, 0.9082, 0.6916], ["O", 0.2673, 0.0914, 0.6838], ["O", 0.9934, 0.1739, 0.8222], ["O", 0.5175, 0.0297, 0.4377], ["O", 0.2183, 0.0409, 0.9605], ["O", 0.621, 0.1257, 0.9859], ["Sr", 0.731, 0.978, 0.455], ["O", 0.2972, 0.2537, 0.4353], ["O", 0.2482, 0.3489, 0.6873], ["O", 0.0311, 0.1747, 0.6959], ["O", 0.03, 0.2958, 0.4511], ["O", 0.7925, 0.0833, 0.6314], ["O", 0.4821, 0.4142, 0.5211], ["O", 0.7588, 0.9656, 0.9552], ["Ge", 0.8341, 0.2003, 0.8278], ["Sr", 0.822, 0.862, 0.651], ["Sr", 0.589, 0.0888, 0.9095], ["Sr", 0.8565, 0.373, 0.9084], ["Ge", 0.0798, 0.752, 0.6127], ["Sr", 0.172, 0.8729, 0.6905], ["O", 0.7843, 0.7656, 0.4347], ["Ge", 0.4604, 0.8617, 0.8365], ["Sr", 0.0002, 0.9223, 0.5405], ["O", 0.793, 0.6629, 0.8032], ["O", 0.272, 0.4768, 0.9549], ["Sr", 0.5123, 0.2498, 0.457], ["O", 0.0653, 0.1542, 0.5494], ["O", 0.3057, 0.5929, 0.5079], ["O", 0.4418, 0.4518, 0.8694], ["O", 0.659, 0.6763, 0.6952], ["Ge", 0.3451, 0.4821, 0.5407], ["Sr", 0.2493, 0.4826, 0.4492], ["O", 0.9996, 0.5328, 0.8497], ["Sr", 0.6528, 0.2817, 0.7631], ["Sr", 0.7346, 0.8955, 0.8171], ["O", 0.2239, 0.3328, 0.8475], ["O", 0.0334, 0.9763, 0.8869], ["Sr", 0.1863, 0.1038, 0.857]]}, "definitions": "The barrier for holes is the channel's valence edge less the insulator's, and that for electrons is the insulator's conduction edge less the channel's. By our own rule, the glass's valence edge passes over one filled level for every 20 anions, which in oxides usually puts it 0.2 to 0.7 eV under the highest, and with nitrogen can put it further. Its conduction edge passes over up to as many empty levels that are spread over fewer than ten atoms.", "run_times": ["r²SCAN and HSE06 on the channel's crystal in our DFT code (8 atoms): 26 s on 16 vCPUs (Intel Xeon).", "melt, quench and vibrations of the glass with PET-MAD, 6 runs (106 atoms): 2,012 to 3,571 s each on 4 vCPUs (AMD EPYC).", "r²SCAN relaxation of the glass in our DFT code, 6 runs (106 atoms): 217 to 893 s each on 16 vCPUs (AMD EPYC, Intel Xeon).", "levels of the glass in our DFT code, once with HSE06 and twice with dielectric-dependent PBE0, 6 runs (106 atoms): 427 to 616 s each on 16 vCPUs (AMD EPYC, Intel Xeon).", "melt and quench of the insulator on the channel with PET-MAD, 10 runs (219 atoms): 464 to 1,565 s each on 16 vCPUs (AMD EPYC, Intel Xeon).", "r²SCAN relaxation of the stack in our DFT code, 10 runs (219 atoms): 166 to 361 s each on 16 vCPUs (AMD EPYC, Intel Xeon)."]}